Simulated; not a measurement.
{"film": "amorphous In₂O₃", "defect": "one H in an oxygen vacancy", "method": "Plane-wave PAW DFT in VASP 6.6.1, with the potentials In_d, Ga_d_GW, Zn, O and H, at 450 eV, in a periodic amorphous cell of about 72 metal atoms, made self-consistent at the one k-point (¼, ¼, ¼). Each run begins with a rough one in PBEsol, which in a charged cell gives a BRMIX warning, as it starts from neutral atoms. Every run is a single point at a structure that r²SCAN relaxed in our DFT code, in a cell that a learned potential had quenched. A defect's structure is a minimum from a search about one site. It needn't be the lowest there, nor its charge the stable one. The cell has one defect for about 100 O, and a uniform background cancels any charge. Its O are matched to the perfect film's by the least movement, which also names any vacant site, and a distance from the defect is from the nearest of that site and its H. r²SCAN and LAK are meta-GGAs, and HSE06 is a screened hybrid. A hyperfine coupling, as ESR or ENDOR sees it, is between the cell's one unpaired electron and a nucleus, with the atoms at rest, scalar relativity and no spin–orbit coupling. It has an isotropic (Fermi contact) part and a dipolar one, and its principal values include both. The core's polarisation is included for O, and left out for the metals. The nuclear g-factors are 5.586 for ¹H, −0.758 for ¹⁷O, 1.231 for ¹¹⁵In, 1.344 for ⁶⁹Ga and 0.350 for ⁶⁷Zn, from PySCF's table. An atom's spin is that within its own sphere, so the atoms' spins add up to less than one, and H's small sphere holds only about 37% of a neutral H atom's. The spread is the share of the atoms over which the spin lies, by the participation ratio of their spins' sizes. The pattern's standard deviation is that in field of all the ESR lines together, resolved splittings included, from the couplings of all the cell's In, Ga and H, taken as those isotopes, over all directions, at a g of 2 and in a much greater field. It isn't one line's width, and where one nucleus gives most of it, ESR may see separate lines. In, Ga and Zn count as bonded to O within 2.65, 2.35 and 2.5 Å, and to H within 2.45, 2.2 and 2.25, and H to O within 1.3.", "film's_making": "The film is modelled by 7 cubic, periodic and stoichiometric cells of 180 atoms, with no surface and no hydrogen of their own. A learned potential cooled each from a melt, at 30 K/ps from 1,900 to 700 K, at no pressure. Most compositions were cooled more slowly, but those like this one then tend to crystallise. 5 more of this film's cells were dropped for beginning to crystallise. r²SCAN relaxed the cells to zero pressure, though a cube keeps a shear stress of about 1 GPa, and aged them: it put a vacancy (neutral, and +2) or a proton at each O, or a hydride beside each metal atom, relaxed, undid that and relaxed again, and kept any form that was over 0.04 eV lower with no O–O or metal–metal bond. A wider search can still find lower ones. A sputtered or ALD film isn't made so, and its structure may differ.", "known_errors": "Such a form is almost never the stable one, and many sites have none. Of about 2,100, 99% lay over the mean of the two neighbouring charges in HSE06, and a neutral H atom by 1.7 to 3.2 eV. In eight small radicals in r²SCAN, each element's largest principal values were on average within 3% of those of PySCF with all electrons. In another, whose spin lies in a p orbital of O, r²SCAN's isotropic part there was 50% too large, and HSE06's 4%. At a Zn with spin in its d shell, the core's term that is left out can exceed the isotropic coupling. In six defects' cells in r²SCAN, four k-points moved the largest isotropic coupling by at most 3%, though in three the gap closed, so a larger cell, which wasn't tried, might not hold the electron so. LAK's and HSE06's values are at r²SCAN's structure, and would differ at their own. No second code has repeated a film.", "lab_check": "Against the largest principal values at ten nuclei, of interstitial Zn in ZnSe, H in CaF₂, muonium in MgO and the radicals ZnH, GaO and InO, HSE06's median miss was 5%, with eight within 30%, which passes our bars of 15% and three quarters. r²SCAN's was 5%, and LAK's 6%. But the only Ga and In among them, in GaO and InO, were 46 and 68% too small in HSE06, 30 and 44% in r²SCAN, and 10 and 12% in LAK. We found no measured coupling of a vacancy, or in a film.", "series": "Hyperfine couplings: single H atoms in oxygen vacancies in amorphous In₂O₃", "cell": {"name": "cell 5, site 125", "atoms_with_no_defect": "In72 O108", "side_Å": 13.43, "film's_density_g/cm³": 6.77}, "charge": "0", "hydrogen_is": "H on metal", "metals_about_the_vacant_site_in_the_perfect_film": "In4", "atoms_within_4_Å_of_the_defect_or_described_below,_by_their_numbers_in_this_cell,_xyz_in_Å": "the vacant site: 0.25 0.57 -0.36; H 179: 0.00 0.00 0.00; In 0: -1.62 -1.01 -0.19; In 10: -0.33 0.72 1.96; In 52: -0.09 0.32 -2.79; In 39: -0.64 2.81 -1.03; O 155: -2.04 1.19 -1.21; In 61: 2.76 0.39 -1.08; O 149: 2.53 1.52 0.59; O 157: 0.85 -0.89 2.37; O 142: -0.53 2.64 1.15; O 105: -0.51 -2.79 0.11; O 129: -2.21 -0.40 1.75; O 77: 1.49 -1.02 -2.44; O 104: -1.51 -1.22 -2.44; In 27: 1.11 -2.70 -1.24; O 146: 2.74 -1.59 -0.19; In 30: 1.67 3.19 1.49; O 90: 1.04 4.00 -0.48; In 59: 2.81 -1.57 1.95; O 131: -3.67 -1.15 -0.62; O 139: 3.13 0.99 -3.02; In 54: -1.53 5.45 -2.94; In 18: -3.72 2.44 -0.53", "about_this_form": ["In r²SCAN this form's highest filled level lies over the conduction edge or within 0.3 eV of it, so in a larger cell the band may take its electrons."], "electrons": "one more than O²⁻, OH⁻, H⁻ and H₂ need", "spin's_spread": {"r²SCAN": 0.048, "LAK": 0.044, "HSE06": 0.039}, "atom_with_the_most_spin_in_its_sphere": {"r²SCAN": "In 52", "LAK": "In 52", "HSE06": "In 52"}, "nuclei,_which_are_any_H_and_the_atoms_with_the_most_spin_or_contact_density": [{"nucleus": "¹H of atom 179", "neighbours_(and_how_many_O_each_metal_has)": "In at 1.92 Å (5 O), In at 2.11 Å (5 O); nearest O at 2.65 and 2.67 Å", "spin_in_s,_p_and_d": {"r²SCAN": "0.023 0.001 0.000", "LAK": "0.019 0.001 0.000", "HSE06": "0.019 0.001 0.000"}, "isotropic_coupling_MHz": {"r²SCAN": 89.0, "LAK": 75.6, "HSE06": 73.0}, "principal_values_MHz": {"r²SCAN": [86.7, 87.2, 93.2], "LAK": [73.0, 73.6, 80.2], "HSE06": [70.1, 70.8, 78.1]}}, {"nucleus": "¹¹⁵In of atom 52", "neighbours": "O at 2.01, 2.10, 2.12 and 2.65 Å; nearest metal In at 3.09 Å", "from_the_defect_Å": 2.46, "in_the_perfect_film": "O at 2.00, 2.05, 2.09, 2.17 and 2.33 Å; nearest metal In at 3.17 Å", "moved_from_there_Å": 1.72, "spin_in_s,_p_and_d": {"r²SCAN": "0.105 0.075 0.005", "LAK": "0.114 0.086 0.001", "HSE06": "0.123 0.076 0.006"}, "isotropic_coupling_MHz": {"r²SCAN": 3277, "LAK": 3417, "HSE06": 3496}, "principal_values_MHz": {"r²SCAN": [3197, 3201, 3432], "LAK": [3329, 3332, 3591], "HSE06": [3409, 3413, 3665]}}, {"nucleus": "¹⁷O of atom 155", "neighbours_(and_how_many_O_each_metal_has)": "In at 2.14 Å (5 O), In at 2.21 Å (6 O), In at 2.37 Å (6 O), In at 2.46 Å (5 O), In at 2.65 Å (4 O)", "from_the_defect_Å": 2.51, "in_the_perfect_film": "In at 2.10 Å (6 O), In at 2.11 Å (6 O), In at 2.23 Å (6 O), In at 2.32 Å (6 O)", "moved_from_there_Å": 0.18, "spin_in_s,_p_and_d": {"r²SCAN": "0.006 0.083 0.000", "LAK": "0.007 0.086 0.000", "HSE06": "0.007 0.088 0.000"}, "isotropic_coupling_MHz": {"r²SCAN": -55.8, "LAK": -61.7, "HSE06": -57.2}, "principal_values_MHz": {"r²SCAN": [-39.7, -40.1, -87.5], "LAK": [-46.4, -46.5, -92.2], "HSE06": [-39.6, -40.2, -91.7]}}, {"nucleus": "¹⁷O of atom 77", "neighbours_(and_how_many_O_each_metal_has)": "In at 2.10 Å (5 O), In at 2.10 Å (4 O), In at 2.26 Å (5 O), In at 2.34 Å (5 O)", "from_the_defect_Å": 2.89, "in_the_perfect_film": "In at 2.05 Å (5 O), In at 2.08 Å (5 O), In at 2.26 Å (5 O), In at 2.28 Å (5 O)", "moved_from_there_Å": 0.2, "spin_in_s,_p_and_d": {"r²SCAN": "0.006 0.044 0.000", "LAK": "0.006 0.048 0.000", "HSE06": "0.006 0.047 0.000"}, "isotropic_coupling_MHz": {"r²SCAN": -52.2, "LAK": -52.9, "HSE06": -54.3}, "principal_values_MHz": {"r²SCAN": [-43.5, -43.7, -69.3], "LAK": [-44.1, -44.4, -70.2], "HSE06": [-44.7, -44.8, -73.4]}}, {"nucleus": "¹¹⁵In of atom 39", "neighbours": "O at 2.11, 2.14, 2.14, 2.19 and 2.35 Å; nearest metal In at 3.09 Å", "from_the_defect_Å": 2.5, "in_the_perfect_film": "O at 2.11, 2.20, 2.20, 2.23, 2.25 and 2.35 Å; nearest metal In at 3.20 Å", "moved_from_there_Å": 0.23, "spin_in_s,_p_and_d": {"r²SCAN": "0.016 0.019 0.010", "LAK": "0.016 0.021 0.010", "HSE06": "0.019 0.020 0.010"}, "isotropic_coupling_MHz": {"r²SCAN": 491, "LAK": 436, "HSE06": 508}, "principal_values_MHz": {"r²SCAN": [462, 464, 546], "LAK": [403, 406, 499], "HSE06": [477, 478, 569]}}, {"nucleus": "¹¹⁵In of atom 18", "neighbours": "O at 2.09, 2.11, 2.21, 2.23, 2.30 and 2.42 Å; nearest metal In at 3.06 Å", "from_the_defect_Å": 4.39, "in_the_perfect_film": "O at 2.10, 2.13, 2.15, 2.20, 2.27 and 2.37 Å; nearest metal In at 3.05 Å", "moved_from_there_Å": 0.07, "spin_in_s,_p_and_d": {"r²SCAN": "0.003 0.002 0.001", "LAK": "0.003 0.002 0.001", "HSE06": "0.003 0.002 0.001"}, "isotropic_coupling_MHz": {"r²SCAN": 91.9, "LAK": 73.0, "HSE06": 78.8}, "principal_values_MHz": {"r²SCAN": [89.3, 89.4, 96.8], "LAK": [70.2, 70.4, 78.4], "HSE06": [76.0, 76.2, 84.4]}}, {"nucleus": "¹¹⁵In of atom 54", "neighbours": "O at 2.06, 2.14, 2.26, 2.27, 2.32 and 2.40 Å; nearest metal In at 3.19 Å", "from_the_defect_Å": 5.8, "in_the_perfect_film": "O at 2.03, 2.09, 2.12, 2.30 and 2.34 Å; nearest metal In at 3.25 Å", "moved_from_there_Å": 0.32, "spin_in_s,_p_and_d": {"r²SCAN": "0.003 0.002 0.000", "LAK": "0.003 0.002 0.000", "HSE06": "0.003 0.001 0.000"}, "isotropic_coupling_MHz": {"r²SCAN": 102, "LAK": 80, "HSE06": 85}, "principal_values_MHz": {"r²SCAN": [99, 100, 106], "LAK": [78, 78, 85], "HSE06": [82, 83, 88]}}], "ESR_pattern's_standard_deviation_mT": {"whole": {"r²SCAN": 341.0, "LAK": 354.2, "HSE06": 363.2}, "without_the_nucleus_that_adds_most": {"r²SCAN": 55.5, "LAK": 48.1, "HSE06": 55.6}}, "run_times": ["r²SCAN single point with spin, and hyperfine couplings, in VASP (180 atoms): 1,499 s on 16 vCPUs (Intel Xeon).", "LAK single point with spin, and hyperfine couplings, in VASP (180 atoms): 2,532 s on 16 vCPUs (AMD EPYC).", "HSE06 single point with spin, and hyperfine couplings, in VASP (180 atoms): 4,973 s on 32 vCPUs (Intel Xeon)."]}